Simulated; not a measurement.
{"formula": "HfO2", "space_group": "P4_2/nmc", "property": "point defect", "of": {"defect": "interstitial P"}, "method": {"name": "DD-RSH-CAM supercell at one k-point, with the atoms relaxed from where r²SCAN left them after a search in PBEsol, and corrected for its size", "program": "VASP 6.6.1, with our DFT code for the band gap and the permittivities, and pydefect 0.10.1 for the correction", "known_error": "This sort of defect wasn't checked systematically, but donors' levels deeper than 0.1 eV were 0.4 eV from measured ones on average, and anion vacancies' 0.2 eV; those tests had no relaxation in the hybrid. This method failed a later check on impurities of many sorts, though it would have passed without the cases in Ge. It missed 6 of 24 measured levels, and we allowed at most a fifth. With each missed one put at a band edge, it was off by 19% of the gap on average, and a guess of mid-gap by 28%. That leaves out 82 more, which it hadn't settled or hadn't been run for. Of the 17 in hosts other than Ge it missed 3, and was off by 14%, against that guess's 25%."}, "notes": ["Charges from +5 to −3 were calculated, in a supercell of 60 atoms whose images lie 9.5 Å apart. There, at one mean-value k-point, away from Γ, VASP relaxed 29 defect structures with PBEsol, and then, with r²SCAN, the best at each charge that the defect held. A relaxation stops, often at its first step in the second functional, once it is predicted to gain under 4 meV more in the first or 8 meV in the second, and that gain is counted. One that runs out of steps may have up to 50 meV left. The size correction (after Kumagai and Oba) uses a static permittivity of 17 to 174 by axis.", "Each charge's spin was chosen at a k-point that splits degenerate levels, and in PBEsol unless another came close there, so a higher one may be the true one. Only its likeliest places were calculated, so a lower one may have been missed. Only the nearest neighbours are listed, so longer bonds may be left out.", "The remaining notes are on the crystal's structure and ground state.", "The gap in r²SCAN is typically 20 to 30% too narrow, by our tests."], "caution": "Some of these results are doubtful; see the notes after them.", "values": {"stable_charges": null, "transition_levels": null}, "structure": {"origin_choice": 2, "cell": {"a": 3.577, "c": 5.203}, "sites": [["Hf", "2a", 0.75, 0.25, 0.75], ["O", "4d", 0.25, 0.25, 0.0539]], "relaxed_in": "r²SCAN", "starting_structure": "a calculated one from the Materials Project"}, "ground_state": {"method": "r²SCAN", "program": "our DFT code", "energy_above_hull_meV_per_atom": 48, "magnetic_order": "none"}, "notes_on_the_results": {"notes": ["The defect's levels aren't settled, since at a charge of +2, +1 and −3 the whole cell rearranged. Started from the same rearrangement, the perfect supercell gains nothing that matters in PBEsol, so the rearrangement is the defect's own, and reaches too far for this cell. The study goes on without counting those runs of the defect, so none of the numbers below is settled. That leaves no calculated state at a charge of −3, though one there may be stable. It may lie far lower, so any formation energy below may be far too high, and any charge beyond those that were calculated is a guess.", "VASP then relaxed the perfect cell and eleven of the defect's structures in DD-RSH-CAM, on the same lattice. The perfect cell's atoms moved by up to 0.02 Å, which gained 0.03 eV, and the defect's structures were given the same moves beforehand. The valence-band top is the perfect cell's highest level, moved by r²SCAN's step from its k-point to the true top. The gap of 7.40 eV is DD-RSH-CAM's by our DFT code on r²SCAN's structure, plus the 0.03 eV by which relaxing widened it at the cell's k-point. These values leave out spin–orbit coupling, which hardly changes the ground state's gap. DD-RSH-CAM's share of exact exchange falls from 100% at short range to 21% at long range, which is the inverse of the crystal's electronic permittivity, and is half way between at 0.3 Å. Where a band edge is made of d levels whose shell isn't full, DD-RSH-CAM's gap can be far too wide: by 1 to 3 eV in the monoxides from MnO to NiO (Liu et al., 2020, J. Phys.: Condens. Matter 32, 015502). In our tests it is 0.7 eV too wide in TiO₂, whose shell is empty, and in LiCoO₂, whose cobalt has no moment, it is 6.5 eV where HSE06 gives 4.2.", "As the Fermi level rises through the gap, the defect's charge goes from +5 to +3, then −1, then −2. (+5/+3) lies 4.21 eV above the valence-band top and 3.19 eV below the conduction-band bottom. It takes more than one electron at once (negative U), and there the charge +4 lies 1.90 eV higher. (+3/−1) lies 4.76 eV above the valence-band top and 2.64 eV below the conduction-band bottom. It takes more than one electron at once (negative U), and there the charge +2 lies 1.96 eV higher, +1 lies 0.79 eV higher and 0 lies 0.81 eV higher. (−1/−2) lies 5.35 eV above the valence-band top and 2.05 eV below the conduction-band bottom.", "Counting from the valence-band top, the study from r²SCAN's energies, in HSE06's gap of 6.4 eV, has (+5/+3) at 3.34 eV; (+3/−1) at 4.00 eV; (−1/−2) at 4.57 eV. That puts (+5/+3) 3.03 eV, (+3/−1) 2.37 eV and (−1/−2) 1.80 eV below HSE06's conduction-band bottom.", "At a charge of −2, with one unpaired electron and 57% of the atoms' spin on one O and one P, it has 1 O at 2.05 Å and 3 Hf at 2.44 Å, and one O atom has moved 1.1 Å away from it. At a charge of −1, it has 1 O at 1.69 Å, and 2 O atoms have moved 0.7 to 0.9 Å away from it. At a charge of +3, it has 3 O at 1.54 to 1.61 Å, and one Hf atom has moved 1.6 Å away from it. At a charge of +5, it has 6 O at 1.64 to 1.73 Å, and one Hf atom has moved 0.8 Å away from it.", "The defect's own relaxation in DD-RSH-CAM gained 0.12 eV at +5, 0.08 eV at +4, 0.09 eV at +3, 0.10 eV at +2, 0.08 eV at +1, 0.07 eV at 0, 0.07 eV at −1 and 0.09 eV at −2.", "At a charge of −2 the defect can capture a hole from the valence-band top, which frees 5.35 eV. Its luminescence isn't settled, since its levels aren't, so these numbers are only for information. The atoms then move, by 4.4 amu^½ Å in mass-weighted distance, and give 1.69 eV to phonons, so the emission peaks at 3.66 eV. Of that relaxation, 0.43 eV is the correction for the cell's size, mostly for the ions' polarisation beyond it. The motion and its forces are only those within the cell. By the forces that set off that motion, the phonons' mean energy is 56 meV, and so the Huang–Rhys factor is 30. That makes the band 0.72 eV wide at half its height in the cold, and 0.81 eV at 300 K. The two states' parabolas cross 2.0 eV up, which is the classical barrier to capture without light. Any error in DD-RSH-CAM's gap passes into these energies.", "At a charge of +3, +2, +1, −1 and −3 at least one starting structure didn't settle, or rearranged the whole cell, and is left out. At a charge of +5 the correction for the cell's size is 1.9 eV. It takes the charge as a point, and hasn't been tested here at so high a charge, so what rests on that state is less sure than usual. Not every starting structure settled in the search for a distortion that traps an electron at a charge of +3, so a lower state at a charge of +2 may have been missed.", "These further numbers aren't settled. States at a charge of +2, +1 and −3 aren't counted, since the whole cell rearranged before the hybrid's own relaxation. If they are counted, then by DD-RSH-CAM's own states, at +5, +4, +3, +2, +1, 0, −1, −2 and −3, (−1/−3) lies 2.63 eV below the conduction-band bottom, the uncounted state at a charge of +2 misses being stable by 0.99 eV and the uncounted state at a charge of +1 misses being stable by 0.32 eV.", "No functional gave this defect settled charges or levels, so there are none to compare.", "The remaining notes are on the crystal's structure and ground state.", "The crystal lies 48 meV per atom above another structure of this formula, a measured one (COD 1528988) in space group P2_1/c."]}, "run_times": {"this_property": ["Our DFT code, r²SCAN DFPT permittivity and Born charges with their ground state (6 atoms, 150 k-points, further k-points of its own for the field's response): 22 s on 4 vCPUs (Intel Xeon).", "Our DFT code, RPA@r²SCAN dielectric matrix at one q-point with its ground state (6 atoms, 8 k-points, 597 empty bands, 150 eV screening cutoff): 4 s on 4 vCPUs (AMD EPYC).", "Our DFT code, DD-RSH-CAM single point (6 atoms, 72 k-points): 6 s on 16 vCPUs (AMD EPYC).", "Our DFT code, DD-RSH-CAM's screened stand-in single point with band energies (6 atoms, 72 k-points, bands at 3 k-points): 11 s on 16 vCPUs (AMD EPYC).", "Our DFT code, r²SCAN single point (6 atoms, 150 k-points): 5 s on 4 vCPUs (AMD EPYC).", "Our DFT code, HSE06 single point with band energies (6 atoms, 72 k-points, bands at 3 k-points): 16 s on 16 vCPUs (AMD EPYC).", "Our DFT code, r²SCAN single point with band energies (6 atoms, 256 k-points, bands at 4 k-points): 7 s on 4 vCPUs (AMD EPYC).", "Our DFT code, r²SCAN DFPT Γ-point phonons, permittivity and Born charges with their ground state (6 atoms, 150 k-points, further k-points of its own for the field's response): 28 s on 4 vCPUs (AMD EPYC).", "pydefect, finite-size charge corrections, 57 runs: 2 to 4 s each on 4 vCPUs, summing to 2.4 min.", "Its runs, timed or not, include those on the perfect crystal, and the semilocal search for the defect's structures."]}}